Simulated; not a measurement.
{"formula": "V2Ru2SbAs", "space_group": "Pm", "property": "orbital make-up of the electronic states", "method": {"name": "r²SCAN, with Löwdin's projections of the states", "program": "our DFT code", "known_error": "In our tests on 61 crystals, our DFT code and VASP agreed within 0.05 eV on a centre and 1 point on a share nine times in ten, but another choice of orbitals often changes a share by 10 to 60% of itself, and typically moves a centre by 0.1 eV, or by 0.3 for an early metal's d and 0.7 for a metal's p."}, "notes": ["Our DFT code projects the states on free atoms' orbitals, made orthogonal by Löwdin's method, and our own script averages over energy, so counts and shares are approximate.", "A shell's centre is the mean energy of the middle 80% of its filled states, over all its element's atoms, and its marks are the means around their 10% and 90% points. Its count includes its share of the bonds, so a formally empty shell has one too.", "Energies are from the valence-band top, and states are counted down to −12 eV, or −17 for V 3d, Sb 5s, Sb 5p, As 4s and As 4p. A shell may have gaps between its marks, so its centre is a mean and needn't be a level. Weight in a distant band can pull a mark far out, and the centre too.", "The shares of the highest filled and the lowest empty state are means over any states that are degenerate with them. Those within 0.3 eV can differ, since a flatter band nearby can outweigh that state.", "The rest of the states lies in shells that aren't named, such as most elements' outer s, or in no orbital, as between the atoms. Most metals' empty p shells aren't projected on, so their neighbours' counts and shares take in part of that weight.", "These states are calculated without spin–orbit coupling, which would split Sb 5p."], "caution": "The crystal's structure or ground state is in some doubt; see the notes after the results.", "structure": {"cell": {"a": 10.185, "b": 4.15, "c": 10.217, "beta": 109.51}, "sites": [["V", "1a", 0, 0, 0], ["V", "1a", 0.242, 0, 0.7532], ["V", "1a", 0.4926, 0, 0.5073], ["V", "1a", 0.7467, 0, 0.2662], ["V", "1b", 0.1206, 0.5, 0.3916], ["V", "1b", 0.3717, 0.5, 0.1315], ["V", "1b", 0.6155, 0.5, 0.877], ["V", "1b", 0.8737, 0.5, 0.6303], ["Ru", "1a", 0.0005, 0, 0.7535], ["Ru", "1a", 0.2406, 0, 0.512], ["Ru", "1a", 0.5038, 0, 0.2649], ["Ru", "1a", 0.7448, 0, 0.0053], ["Ru", "1b", 0.1241, 0.5, 0.1209], ["Ru", "1b", 0.3632, 0.5, 0.8738], ["Ru", "1b", 0.6103, 0.5, 0.6243], ["Ru", "1b", 0.8724, 0.5, 0.393], ["Sb", "1a", 0.2458, 0, 0.2593], ["Sb", "1a", 0.4936, 0, 0.0074], ["Sb", "1a", 0.7453, 0, 0.7536], ["Sb", "1b", 0.8743, 0.5, 0.1364], ["As", "1a", 0.9943, 0, 0.5075], ["As", "1b", 0.1194, 0.5, 0.8762], ["As", "1b", 0.3671, 0.5, 0.6304], ["As", "1b", 0.6212, 0.5, 0.3842]], "relaxed_in": "r²SCAN", "starting_structure": "a calculated one from the Open Quantum Materials Database"}, "values": {"filled_shells": {"V 3d": {"electrons_per_atom": 3.8, "centre_eV": -1.63, "lower_mark_eV": -4.3, "upper_mark_eV": -0.5}, "Ru 4d": {"electrons_per_atom": 7.5, "centre_eV": -2.69, "lower_mark_eV": -4.9, "upper_mark_eV": -1.0}, "Sb 5s": {"electrons_per_atom": 1.5, "centre_eV": -10.28, "lower_mark_eV": -10.8, "upper_mark_eV": -6.5}, "Sb 5p": {"electrons_per_atom": 3.5, "centre_eV": -3.78, "lower_mark_eV": -5.5, "upper_mark_eV": -0.8}, "As 4s": {"electrons_per_atom": 1.6, "centre_eV": -11.72, "lower_mark_eV": -12.2, "upper_mark_eV": -8.2}, "As 4p": {"electrons_per_atom": 3.7, "centre_eV": -4.0, "lower_mark_eV": -5.6, "upper_mark_eV": -0.9}}, "shares_within_0.3_eV_of_the_valence_band_top_percent": {"Ru 4d": 40, "V 3d": 38, "Sb 5p": 8, "As 4p": 7, "the rest": 7}, "shares_within_0.3_eV_of_the_conduction_band_bottom_percent": {"V 3d": 90, "Ru 4d": 4, "As 4p": 2, "Sb 5p": 2, "the rest": 3}, "shares_of_the_highest_filled_state_percent": {"Ru 4d": 45, "V 3d": 34, "As 4p": 7, "Sb 5p": 7, "the rest": 7}, "shares_of_the_lowest_empty_state_percent": {"V 3d": 97, "the rest": 2}}, "ground_state": {"method": "r²SCAN", "program": "our DFT code", "energy_above_hull_meV_per_atom": 42, "magnetic_order": "none"}, "notes_on_the_results": {"notes": ["The remaining notes are on the crystal's structure and ground state.", "In r²SCAN, a gap as narrow as this crystal's is often half the real one, or less."]}, "run_times": {"this_property": ["Our DFT code, r²SCAN single point with density of states (24 atoms, 63 k-points, 504-point k-mesh for the density of states): 6.8 min on 16 vCPUs (Intel Xeon)."]}}